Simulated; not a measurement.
{"material": "amorphous Nb₀.₈Sn₀.₂O₁.₇₅N₀.₄₄ on 4H-SiC", "family": "amorphous insulators on GaN and silicon carbide", "design": {"channel": "4H-SiC", "host": "Nb", "guest": "Sn", "share": 0.2, "nitrogen": 0.2}, "what": "one periodic stack of amorphous Nb₀.₈Sn₀.₂O₁.₇₅N₀.₄₄ and 4H-SiC(0001), with two interfaces", "formula": "Nb24Sn6C120H24N16O60Si120", "method": "Quenched from the melt with the learned potential PET-MAD, and partly relaxed in r²SCAN with the channel's inner planes held. The barriers use this stack's line-up, HSE06 edges for the channel, and dielectric-dependent PBE0 edges for the vibrating glass. The channel is two mirrored halves, whose backs are capped with hydrogen and face each other across a gap.", "check_against_measurements": {"summary": "Barriers for holes were compared with 18 photoemission values from three groups, mostly of simple oxides on GaN. A change of insulator within one group's values was 0.63 eV off, against 1.03 eV for predicting no change, but among the metal oxides alone it was hardly better than predicting no change. Barriers for electrons failed the same check (1.6 eV off, no better than no change), and oxynitrides, the interface's own dipole and the other properties are unchecked.", "properties": {"barrier for holes": {"bar": "missed, with an error in a change of 0.63 eV, where 0.5 was allowed and predicting no change gives 1.03", "least_change_taken_as_resolved": "0.65 eV"}}, "failed": {"barrier for electrons": "an error in a change of 1.63 eV, against a bar of 0.50 and 1.60 for predicting no change"}}, "known_limit": "Against 12 measured cases on GaN and SiC, ten of this method's conduction edges were within about 0.8 eV, as often high as low. MgO's was about 3 eV too low, and that of an oxide of Al and Ti 1.5 eV too high. So a change in the barrier for electrons between insulators was no better than predicting none.", "caveats": ["By our own rule, a cell is partly crystallised if its cations' strongest Bragg peak is over half a perfect crystal's. Glassy ones have 0.15 to 0.4 of it, and some lie between.", "The hybrid's gaps of these glasses can miss those of real films by about 2 eV either way. Silica's is 9.9 eV against a measured 8.9 (Afanas'ev and Stesmans, 2000), and MgO's barriers on GaN are 2.3 eV for holes and 0.1 for electrons, against a measured 1.2 and 2.8 (Supardan and colleagues, 2019)."], "quench_ps": 13.8, "partly_crystallised": false, "strongest_bragg_peak_of_the_cations": 0.294, "barriers_ev": {"electrons": -0.3, "holes": 0.945}, "r2scan_gap_at_one_k_point_ev": 1.839, "largest_force_left_ev_angstrom": 0.873, "structure_from_learned_potential": {"lattice_angstrom": [[9.228, 5.328, 0.0], [-9.228, 5.328, 0.0], [0.0, 0.0, 46.03]], "sites_fractional": [["Si", 0.9993, 0.5062, 0.5963], ["Si", 0.1664, 0.8351, 0.595], ["Si", 0.9979, 0.0009, 0.5965], ["Si", 0.1659, 0.3351, 0.5971], ["Si", 0.3304, 0.6662, 0.5963], ["Si", 0.3314, 0.1607, 0.5972], ["Si", 0.4956, 0.4972, 0.5957], ["Si", 0.6661, 0.8331, 0.5946], ["Si", 0.4982, 0.0018, 0.5941], ["Si", 0.6687, 0.3378, 0.5976], ["Si", 0.8321, 0.6707, 0.5951], ["Si", 0.8331, 0.1704, 0.5973], ["C", 0.1661, 0.6682, 0.5817], ["C", 0.3317, 0.9993, 0.5805], ["C", 0.1662, 0.1669, 0.5831], ["C", 0.3314, 0.5002, 0.5821], ["C", 0.4987, 0.8327, 0.5819], ["C", 0.4985, 0.3312, 0.5832], ["C", 0.6634, 0.665, 0.5816], ["C", 0.8331, 0.0024, 0.5819], ["C", 0.6679, 0.1706, 0.5824], ["C", 0.8326, 0.5035, 0.5822], ["C", 0.9994, 0.8361, 0.5819], ["C", 0.9993, 0.3371, 0.5829], ["Si", 0.1666, 0.6667, 0.5409], ["Si", 0.333, 0.0, 0.5404], ["Si", 0.1666, 0.1667, 0.5416], ["Si", 0.3327, 0.4998, 0.5411], ["Si", 0.4995, 0.8329, 0.5408], ["Si", 0.4996, 0.3324, 0.5416], ["Si", 0.6658, 0.6661, 0.5407], ["Si", 0.8336, 0.001, 0.541], ["Si", 0.6674, 0.1679, 0.5412], ["Si", 0.8331, 0.5003, 0.5411], ["Si", 0.0, 0.8342, 0.5408], ["Si", 0.9998, 0.3339, 0.5415], ["C", 0.1667, 0.5, 0.5271], ["C", 0.3333, 0.8333, 0.5271], ["C", 0.1667, 1.0, 0.5271], ["C", 0.3333, 0.3333, 0.5271], ["C", 0.5, 0.6667, 0.5271], ["C", 0.5, 0.1667, 0.5271], ["C", 0.6667, 0.5, 0.5271], ["C", 0.8333, 0.8333, 0.5271], ["C", 0.6667, 1.0, 0.5271], ["C", 0.8333, 0.3333, 0.5271], ["C", 0.0, 0.6667, 0.5271], ["C", 0.0, 0.1667, 0.5271], ["Si", 0.1667, 0.5, 0.486], ["Si", 0.3333, 0.8333, 0.486], ["Si", 0.1667, 1.0, 0.486], ["Si", 0.3333, 0.3333, 0.486], ["Si", 0.5, 0.6667, 0.486], ["Si", 0.5, 0.1667, 0.486], ["Si", 0.6667, 0.5, 0.486], ["Si", 0.8333, 0.8333, 0.486], ["Si", 0.6667, 1.0, 0.486], ["Si", 0.8333, 0.3333, 0.486], ["Si", 0.0, 0.6667, 0.486], ["Si", 0.0, 0.1667, 0.486], ["C", 0.1667, 0.6667, 0.4722], ["C", 0.3333, 0.0, 0.4722], ["C", 0.1667, 0.1667, 0.4722], ["C", 0.3333, 0.5, 0.4722], ["C", 0.5, 0.8333, 0.4722], ["C", 0.5, 0.3333, 0.4722], ["C", 0.6667, 0.6667, 0.4722], ["C", 0.8333, 0.0, 0.4722], ["C", 0.6667, 0.1667, 0.4722], ["C", 0.8333, 0.5, 0.4722], ["C", 0.0, 0.8333, 0.4722], ["C", 0.0, 0.3333, 0.4722], ["Si", 0.1667, 0.6667, 0.4312], ["Si", 0.3333, 0.0, 0.4312], ["Si", 0.1667, 0.1667, 0.4312], ["Si", 0.3333, 0.5, 0.4312], ["Si", 0.5, 0.8333, 0.4312], ["Si", 0.5, 0.3333, 0.4312], ["Si", 0.6667, 0.6667, 0.4312], ["Si", 0.8333, 0.0, 0.4312], ["Si", 0.6667, 0.1667, 0.4312], ["Si", 0.8333, 0.5, 0.4312], ["Si", 0.0, 0.8333, 0.4312], ["Si", 0.0, 0.3333, 0.4312], ["C", 1.0, 0.5, 0.4177], ["C", 0.1667, 0.8333, 0.4177], ["C", 0.0, 0.0, 0.4177], ["C", 0.1667, 0.3333, 0.4177], ["C", 0.3333, 0.6667, 0.4177], ["C", 0.3333, 0.1667, 0.4177], ["C", 0.5, 0.5, 0.4177], ["C", 0.6667, 0.8333, 0.4177], ["C", 0.5, 1.0, 0.4177], ["C", 0.6667, 0.3333, 0.4177], ["C", 0.8333, 0.6667, 0.4177], ["C", 0.8333, 0.1667, 0.4177], ["Si", 1.0, 0.5, 0.3766], ["Si", 0.1667, 0.8333, 0.3766], ["Si", 0.0, 0.0, 0.3766], ["Si", 0.1667, 0.3333, 0.3766], ["Si", 0.3333, 0.6667, 0.3766], ["Si", 0.3333, 0.1667, 0.3766], ["Si", 0.5, 0.5, 0.3766], ["Si", 0.6667, 0.8333, 0.3766], ["Si", 0.5, 1.0, 0.3766], ["Si", 0.6667, 0.3333, 0.3766], ["Si", 0.8333, 0.6667, 0.3766], ["Si", 0.8333, 0.1667, 0.3766], ["C", 0.1667, 0.6667, 0.3628], ["C", 0.3333, 0.0, 0.3628], ["C", 0.1667, 0.1667, 0.3628], ["C", 0.3333, 0.5, 0.3628], ["C", 0.5, 0.8333, 0.3628], ["C", 0.5, 0.3333, 0.3628], ["C", 0.6667, 0.6667, 0.3628], ["C", 0.8333, 0.0, 0.3628], ["C", 0.6667, 0.1667, 0.3628], ["C", 0.8333, 0.5, 0.3628], ["C", 0.0, 0.8333, 0.3628], ["C", 0.0, 0.3333, 0.3628], ["H", 0.1667, 0.6667, 0.3396], ["H", 0.3333, 0.0, 0.3396], ["H", 0.1667, 0.1667, 0.3396], ["H", 0.3333, 0.5, 0.3396], ["H", 0.5, 0.8333, 0.3396], ["H", 0.5, 0.3333, 0.3396], ["H", 0.6667, 0.6667, 0.3396], ["H", 0.8333, 0.0, 0.3396], ["H", 0.6667, 0.1667, 0.3396], ["H", 0.8333, 0.5, 0.3396], ["H", 0.0, 0.8333, 0.3396], ["H", 0.0, 0.3333, 0.3396], ["Si", 0.0092, 0.5083, 0.9979], ["Si", 0.1705, 0.8398, 0.9997], ["Si", 0.0013, 0.0052, 0.9975], ["Si", 0.1679, 0.3375, 0.0004], ["Si", 0.3352, 0.6723, 0.9996], ["Si", 0.3379, 0.1702, 0.0005], ["Si", 0.5082, 0.5055, 0.9999], ["Si", 0.6677, 0.8371, 0.001], ["Si", 0.4998, 0.0028, 0.0017], ["Si", 0.6733, 0.3359, 0.9991], ["Si", 0.8364, 0.6727, 0.9992], ["Si", 0.836, 0.1733, 0.0009], ["C", 0.1699, 0.6724, 0.0139], ["C", 0.3341, 0.0037, 0.0152], ["C", 0.1687, 0.1699, 0.0131], ["C", 0.3377, 0.5038, 0.0126], ["C", 0.5019, 0.8358, 0.0142], ["C", 0.5058, 0.3377, 0.0131], ["C", 0.6707, 0.6716, 0.0144], ["C", 0.8356, 0.0042, 0.0133], ["C", 0.669, 0.17, 0.0145], ["C", 0.8388, 0.5054, 0.0122], ["C", 0.0021, 0.839, 0.0129], ["C", 0.0033, 0.34, 0.0141], ["Si", 0.1669, 0.6675, 0.0544], ["Si", 0.3329, 0.0002, 0.0551], ["Si", 0.1665, 0.1665, 0.0542], ["Si", 0.334, 0.5007, 0.0541], ["Si", 0.5, 0.8334, 0.0548], ["Si", 0.5013, 0.334, 0.0543], ["Si", 0.6675, 0.6674, 0.0548], ["Si", 0.8341, 0.0006, 0.0544], ["Si", 0.6671, 0.1675, 0.0549], ["Si", 0.8347, 0.5011, 0.0538], ["Si", 0.0004, 0.8346, 0.054], ["Si", 0.0006, 0.335, 0.0546], ["C", 0.1667, 0.5, 0.0683], ["C", 0.3333, 0.8333, 0.0683], ["C", 0.1667, 1.0, 0.0683], ["C", 0.3333, 0.3333, 0.0683], ["C", 0.5, 0.6667, 0.0683], ["C", 0.5, 0.1667, 0.0683], ["C", 0.6667, 0.5, 0.0683], ["C", 0.8333, 0.8333, 0.0683], ["C", 0.6667, 1.0, 0.0683], ["C", 0.8333, 0.3333, 0.0683], ["C", 0.0, 0.6667, 0.0683], ["C", 0.0, 0.1667, 0.0683], ["Si", 0.1667, 0.5, 0.1094], ["Si", 0.3333, 0.8333, 0.1094], ["Si", 0.1667, 1.0, 0.1094], ["Si", 0.3333, 0.3333, 0.1094], ["Si", 0.5, 0.6667, 0.1094], ["Si", 0.5, 0.1667, 0.1094], ["Si", 0.6667, 0.5, 0.1094], ["Si", 0.8333, 0.8333, 0.1094], ["Si", 0.6667, 1.0, 0.1094], ["Si", 0.8333, 0.3333, 0.1094], ["Si", 0.0, 0.6667, 0.1094], ["Si", 0.0, 0.1667, 0.1094], ["C", 0.1667, 0.6667, 0.1231], ["C", 0.3333, 0.0, 0.1231], ["C", 0.1667, 0.1667, 0.1231], ["C", 0.3333, 0.5, 0.1231], ["C", 0.5, 0.8333, 0.1231], ["C", 0.5, 0.3333, 0.1231], ["C", 0.6667, 0.6667, 0.1231], ["C", 0.8333, 0.0, 0.1231], ["C", 0.6667, 0.1667, 0.1231], ["C", 0.8333, 0.5, 0.1231], ["C", 0.0, 0.8333, 0.1231], ["C", 0.0, 0.3333, 0.1231], ["Si", 0.1667, 0.6667, 0.1641], ["Si", 0.3333, 0.0, 0.1641], ["Si", 0.1667, 0.1667, 0.1641], ["Si", 0.3333, 0.5, 0.1641], ["Si", 0.5, 0.8333, 0.1641], ["Si", 0.5, 0.3333, 0.1641], ["Si", 0.6667, 0.6667, 0.1641], ["Si", 0.8333, 0.0, 0.1641], ["Si", 0.6667, 0.1667, 0.1641], ["Si", 0.8333, 0.5, 0.1641], ["Si", 0.0, 0.8333, 0.1641], ["Si", 0.0, 0.3333, 0.1641], ["C", 1.0, 0.5, 0.1777], ["C", 0.1667, 0.8333, 0.1777], ["C", 0.0, 0.0, 0.1777], ["C", 0.1667, 0.3333, 0.1777], ["C", 0.3333, 0.6667, 0.1777], ["C", 0.3333, 0.1667, 0.1777], ["C", 0.5, 0.5, 0.1777], ["C", 0.6667, 0.8333, 0.1777], ["C", 0.5, 1.0, 0.1777], ["C", 0.6667, 0.3333, 0.1777], ["C", 0.8333, 0.6667, 0.1777], ["C", 0.8333, 0.1667, 0.1777], ["Si", 1.0, 0.5, 0.2188], ["Si", 0.1667, 0.8333, 0.2188], ["Si", 0.0, 0.0, 0.2188], ["Si", 0.1667, 0.3333, 0.2188], ["Si", 0.3333, 0.6667, 0.2188], ["Si", 0.3333, 0.1667, 0.2188], ["Si", 0.5, 0.5, 0.2188], ["Si", 0.6667, 0.8333, 0.2188], ["Si", 0.5, 1.0, 0.2188], ["Si", 0.6667, 0.3333, 0.2188], ["Si", 0.8333, 0.6667, 0.2188], ["Si", 0.8333, 0.1667, 0.2188], ["C", 0.1667, 0.6667, 0.2325], ["C", 0.3333, 0.0, 0.2325], ["C", 0.1667, 0.1667, 0.2325], ["C", 0.3333, 0.5, 0.2325], ["C", 0.5, 0.8333, 0.2325], ["C", 0.5, 0.3333, 0.2325], ["C", 0.6667, 0.6667, 0.2325], ["C", 0.8333, 0.0, 0.2325], ["C", 0.6667, 0.1667, 0.2325], ["C", 0.8333, 0.5, 0.2325], ["C", 0.0, 0.8333, 0.2325], ["C", 0.0, 0.3333, 0.2325], ["H", 0.1667, 0.6667, 0.2557], ["H", 0.3333, 0.0, 0.2557], ["H", 0.1667, 0.1667, 0.2557], ["H", 0.3333, 0.5, 0.2557], ["H", 0.5, 0.8333, 0.2557], ["H", 0.5, 0.3333, 0.2557], ["H", 0.6667, 0.6667, 0.2557], ["H", 0.8333, 0.0, 0.2557], ["H", 0.6667, 0.1667, 0.2557], ["H", 0.8333, 0.5, 0.2557], ["H", 0.0, 0.8333, 0.2557], ["H", 0.0, 0.3333, 0.2557], ["N", 0.156, 0.3257, 0.6344], ["O", 0.527, 0.6259, 0.9109], ["Nb", 0.7519, 0.936, 0.7448], ["Nb", 0.4893, 0.216, 0.717], ["O", 0.6232, 0.3193, 0.7513], ["Nb", 0.9495, 0.6719, 0.829], ["O", 0.1509, 0.3304, 0.965], ["O", 0.6175, 0.5433, 0.7921], ["N", 0.3813, 0.79, 0.8604], ["O", 0.9781, 0.8923, 0.6875], ["O", 0.1499, 0.2286, 0.909], ["O", 0.0976, 0.7856, 0.7345], ["O", 0.4447, 0.6624, 0.7999], ["N", 0.8339, 0.1663, 0.6351], ["Sn", 0.651, 0.9913, 0.654], ["O", 0.0345, 0.523, 0.9627], ["O", 0.6726, 0.8338, 0.6302], ["N", 0.5467, 0.8593, 0.7366], ["O", 0.2818, 0.7269, 0.7558], ["O", 0.3082, 0.4268, 0.8621], ["Sn", 0.9843, 0.3181, 0.7209], ["Nb", 0.1928, 0.6621, 0.9334], ["O", 0.3059, 0.543, 0.6865], ["Nb", 0.1345, 0.1574, 0.7311], ["Nb", 0.6616, 0.6882, 0.9397], ["O", 0.1025, 0.7745, 0.8558], ["N", 0.4303, 0.0304, 0.736], ["O", 0.2425, 0.5737, 0.906], ["Nb", 0.292, 0.8639, 0.8367], ["N", 0.6919, 0.8912, 0.7858], ["Nb", 0.6577, 0.3317, 0.8594], ["N", 0.9974, 0.0164, 0.9597], ["O", 0.2299, 0.7756, 0.6815], ["O", 0.6347, 0.9166, 0.8938], ["O", 0.8317, 0.6911, 0.6304], ["Nb", 0.3744, 0.8609, 0.7183], ["Nb", 0.0556, 0.645, 0.7654], ["O", 0.7455, 0.7633, 0.7299], ["O", 0.6594, 0.8257, 0.9648], ["O", 0.9783, 0.9822, 0.745], ["Sn", 0.8073, 0.4314, 0.6673], ["O", 0.8584, 0.7755, 0.8184], ["Nb", 0.3538, 0.0256, 0.9389], ["Nb", 0.6495, 0.72, 0.8102], ["O", 0.8185, 0.1348, 0.7365], ["N", 0.1919, 0.0029, 0.9143], ["Nb", 0.8154, 0.8004, 0.6621], ["O", 0.139, 0.7634, 0.8024], ["Nb", 0.9072, 0.7441, 0.7186], ["O", 0.0224, 0.4768, 0.749], ["O", 0.6343, 0.3229, 0.8184], ["O", 0.8301, 0.7968, 0.9143], ["Nb", 0.0326, 0.8508, 0.9319], ["Nb", 0.5098, 0.9831, 0.885], ["Nb", 0.7378, 0.2553, 0.9296], ["O", 0.1144, 0.2903, 0.7519], ["Sn", 0.1647, 0.5773, 0.6621], ["N", 0.9794, 0.4118, 0.6825], ["Nb", 0.3301, 0.9714, 0.6556], ["O", 0.8749, 0.1992, 0.9149], ["O", 0.8331, 0.6876, 0.9636], ["O", 0.496, 0.9471, 0.6837], ["O", 0.3252, 0.1302, 0.6319], ["O", 0.7961, 0.969, 0.6778], ["O", 0.17, 0.8404, 0.6304], ["N", 0.9068, 0.5252, 0.7992], ["N", 0.076, 0.211, 0.6953], ["O", 0.3796, 0.0309, 0.8581], ["O", 0.3489, 0.8552, 0.9167], ["Nb", 0.2751, 0.2484, 0.876], ["O", 0.8126, 0.5308, 0.8551], ["O", 0.6902, 0.3312, 0.9639], ["O", 0.4886, 0.3144, 0.8749], ["O", 0.3367, 0.082, 0.6876], ["O", 0.3273, 0.675, 0.9646], ["O", 0.4875, 0.0023, 0.9674], ["O", 0.4675, 0.3826, 0.6938], ["O", 0.9984, 0.5265, 0.6319], ["O", 0.764, 0.3868, 0.9025], ["O", 0.3272, 0.2139, 0.739], ["O", 0.348, 0.1663, 0.9654], ["O", 0.1704, 0.1271, 0.85], ["Nb", 0.4666, 0.8181, 0.7777], ["Sn", 0.8019, 0.9026, 0.8716], ["N", 0.6139, 0.7184, 0.8506], ["O", 0.6544, 0.2748, 0.6935], ["O", 0.0407, 0.689, 0.9168], ["N", 0.4917, 0.9996, 0.631], ["Nb", 0.0167, 0.1852, 0.9394], ["Nb", 0.4488, 0.5093, 0.6709], ["Nb", 0.7106, 0.4411, 0.7823], ["O", 0.8451, 0.1858, 0.9658], ["O", 0.6189, 0.6823, 0.677], ["O", 0.985, 0.9986, 0.633], ["N", 0.8281, 0.6157, 0.6873], ["Nb", 0.0073, 0.1758, 0.6553], ["O", 0.4306, 0.9311, 0.8033], ["O", 0.3228, 0.6592, 0.6317], ["O", 0.6798, 0.3531, 0.6328], ["Sn", 0.4183, 0.6306, 0.8751], ["O", 0.4858, 0.4895, 0.6311], ["O", 0.5379, 0.5245, 0.9648], ["N", 0.5415, 0.1242, 0.917], ["N", 0.1752, 0.8525, 0.9625], ["O", 0.663, 0.1583, 0.8641], ["O", 0.8539, 0.6075, 0.7536]]}, "structure_after_r2scan": {"lattice_angstrom": [[9.228, 5.328, 0.0], [-9.228, 5.328, 0.0], [0.0, 0.0, 46.03]], "sites_fractional": [["Si", 0.9966, 0.4994, 0.596], ["Si", 0.1625, 0.8293, 0.594], ["Si", 0.994, 0.9984, 0.5954], ["Si", 0.1624, 0.3319, 0.5959], ["Si", 0.329, 0.6631, 0.5954], ["Si", 0.3283, 0.1584, 0.5968], ["Si", 0.493, 0.4938, 0.5947], ["Si", 0.6615, 0.8324, 0.595], ["Si", 0.4967, 0.9998, 0.594], ["Si", 0.6654, 0.3346, 0.597], ["Si", 0.8291, 0.6678, 0.5947], ["Si", 0.8287, 0.1675, 0.5971], ["C", 0.1628, 0.6635, 0.5816], ["C", 0.3289, 0.9966, 0.5808], ["C", 0.1639, 0.1644, 0.5831], ["C", 0.3293, 0.497, 0.5816], ["C", 0.4959, 0.831, 0.5817], ["C", 0.4958, 0.3279, 0.5829], ["C", 0.6604, 0.6637, 0.5819], ["C", 0.8295, 0.0001, 0.582], ["C", 0.6651, 0.1684, 0.5821], ["C", 0.8311, 0.5009, 0.5826], ["C", 0.997, 0.8336, 0.5818], ["C", 0.9961, 0.3326, 0.5823], ["Si", 0.1659, 0.6657, 0.5407], ["Si", 0.3326, 0.9996, 0.5403], ["Si", 0.1663, 0.1661, 0.5412], ["Si", 0.3324, 0.4992, 0.5407], ["Si", 0.4992, 0.8326, 0.5407], ["Si", 0.4991, 0.3315, 0.5412], ["Si", 0.6652, 0.6659, 0.5407], ["Si", 0.8327, 0.0006, 0.5409], ["Si", 0.667, 0.1673, 0.541], ["Si", 0.8331, 0.5, 0.5411], ["Si", 0.9996, 0.8337, 0.5406], ["Si", 0.999, 0.3329, 0.5411], ["C", 0.1667, 0.5, 0.5271], ["C", 0.3333, 0.8333, 0.5271], ["C", 0.1667, 1.0, 0.5271], ["C", 0.3333, 0.3333, 0.5271], ["C", 0.5, 0.6667, 0.5271], ["C", 0.5, 0.1667, 0.5271], ["C", 0.6667, 0.5, 0.5271], ["C", 0.8333, 0.8333, 0.5271], ["C", 0.6667, 1.0, 0.5271], ["C", 0.8333, 0.3333, 0.5271], ["C", 0.0, 0.6667, 0.5271], ["C", 0.0, 0.1667, 0.5271], ["Si", 0.1667, 0.5, 0.486], ["Si", 0.3333, 0.8333, 0.486], ["Si", 0.1667, 1.0, 0.486], ["Si", 0.3333, 0.3333, 0.486], ["Si", 0.5, 0.6667, 0.486], ["Si", 0.5, 0.1667, 0.486], ["Si", 0.6667, 0.5, 0.486], ["Si", 0.8333, 0.8333, 0.486], ["Si", 0.6667, 1.0, 0.486], ["Si", 0.8333, 0.3333, 0.486], ["Si", 0.0, 0.6667, 0.486], ["Si", 0.0, 0.1667, 0.486], ["C", 0.1667, 0.6667, 0.4722], ["C", 0.3333, 0.0, 0.4722], ["C", 0.1667, 0.1667, 0.4722], ["C", 0.3333, 0.5, 0.4722], ["C", 0.5, 0.8333, 0.4722], ["C", 0.5, 0.3333, 0.4722], ["C", 0.6667, 0.6667, 0.4722], ["C", 0.8333, 0.0, 0.4722], ["C", 0.6667, 0.1667, 0.4722], ["C", 0.8333, 0.5, 0.4722], ["C", 0.0, 0.8333, 0.4722], ["C", 0.0, 0.3333, 0.4722], ["Si", 0.1667, 0.6667, 0.4312], ["Si", 0.3333, 0.0, 0.4312], ["Si", 0.1667, 0.1667, 0.4312], ["Si", 0.3333, 0.5, 0.4312], ["Si", 0.5, 0.8333, 0.4312], ["Si", 0.5, 0.3333, 0.4312], ["Si", 0.6667, 0.6667, 0.4312], ["Si", 0.8333, 0.0, 0.4312], ["Si", 0.6667, 0.1667, 0.4312], ["Si", 0.8333, 0.5, 0.4312], ["Si", 0.0, 0.8333, 0.4312], ["Si", 0.0, 0.3333, 0.4312], ["C", 1.0, 0.5, 0.4177], ["C", 0.1667, 0.8333, 0.4177], ["C", 0.0, 0.0, 0.4177], ["C", 0.1667, 0.3333, 0.4177], ["C", 0.3333, 0.6667, 0.4177], ["C", 0.3333, 0.1667, 0.4177], ["C", 0.5, 0.5, 0.4177], ["C", 0.6667, 0.8333, 0.4177], ["C", 0.5, 1.0, 0.4177], ["C", 0.6667, 0.3333, 0.4177], ["C", 0.8333, 0.6667, 0.4177], ["C", 0.8333, 0.1667, 0.4177], ["Si", 1.0, 0.5, 0.3766], ["Si", 0.1667, 0.8333, 0.3766], ["Si", 0.0, 0.0, 0.3766], ["Si", 0.1667, 0.3333, 0.3766], ["Si", 0.3333, 0.6667, 0.3766], ["Si", 0.3333, 0.1667, 0.3766], ["Si", 0.5, 0.5, 0.3766], ["Si", 0.6667, 0.8333, 0.3766], ["Si", 0.5, 1.0, 0.3766], ["Si", 0.6667, 0.3333, 0.3766], ["Si", 0.8333, 0.6667, 0.3766], ["Si", 0.8333, 0.1667, 0.3766], ["C", 0.1667, 0.6667, 0.3628], ["C", 0.3333, 0.0, 0.3628], ["C", 0.1667, 0.1667, 0.3628], ["C", 0.3333, 0.5, 0.3628], ["C", 0.5, 0.8333, 0.3628], ["C", 0.5, 0.3333, 0.3628], ["C", 0.6667, 0.6667, 0.3628], ["C", 0.8333, 0.0, 0.3628], ["C", 0.6667, 0.1667, 0.3628], ["C", 0.8333, 0.5, 0.3628], ["C", 0.0, 0.8333, 0.3628], ["C", 0.0, 0.3333, 0.3628], ["H", 0.1667, 0.6667, 0.3396], ["H", 0.3333, 0.0, 0.3396], ["H", 0.1667, 0.1667, 0.3396], ["H", 0.3333, 0.5, 0.3396], ["H", 0.5, 0.8333, 0.3396], ["H", 0.5, 0.3333, 0.3396], ["H", 0.6667, 0.6667, 0.3396], ["H", 0.8333, 0.0, 0.3396], ["H", 0.6667, 0.1667, 0.3396], ["H", 0.8333, 0.5, 0.3396], ["H", 0.0, 0.8333, 0.3396], ["H", 0.0, 0.3333, 0.3396], ["Si", 0.0064, 0.5047, 0.9988], ["Si", 0.1691, 0.8367, 0.9993], ["Si", 0.9994, 0.002, 0.9982], ["Si", 0.1648, 0.3333, 0.9999], ["Si", 0.3336, 0.6707, 0.9996], ["Si", 0.3361, 0.1684, 0.0001], ["Si", 0.5052, 0.5019, 0.0004], ["Si", 0.6653, 0.8342, 0.0004], ["Si", 0.5048, 0.006, 0.9996], ["Si", 0.6716, 0.3337, 0.999], ["Si", 0.8344, 0.6699, 0.9992], ["Si", 0.8348, 0.1717, 0.0022], ["C", 0.1684, 0.6703, 0.0138], ["C", 0.3358, 0.0019, 0.0135], ["C", 0.1677, 0.1676, 0.0128], ["C", 0.3351, 0.5014, 0.0121], ["C", 0.501, 0.8364, 0.0131], ["C", 0.5038, 0.3346, 0.0129], ["C", 0.6692, 0.6697, 0.014], ["C", 0.8335, 0.0014, 0.0131], ["C", 0.6683, 0.1692, 0.0146], ["C", 0.8366, 0.5032, 0.0119], ["C", 0.001, 0.8361, 0.0125], ["C", 0.0026, 0.3378, 0.0143], ["Si", 0.1667, 0.6673, 0.0545], ["Si", 0.3336, 0.9998, 0.0545], ["Si", 0.1664, 0.1662, 0.0542], ["Si", 0.3333, 0.4999, 0.0541], ["Si", 0.5, 0.834, 0.0544], ["Si", 0.5008, 0.3332, 0.0543], ["Si", 0.6673, 0.6673, 0.0548], ["Si", 0.8333, 0.9997, 0.0545], ["Si", 0.6664, 0.167, 0.055], ["Si", 0.834, 0.5005, 0.0539], ["Si", 0.0002, 0.8339, 0.0541], ["Si", 0.0006, 0.3347, 0.0548], ["C", 0.1667, 0.5, 0.0683], ["C", 0.3333, 0.8333, 0.0683], ["C", 0.1667, 1.0, 0.0683], ["C", 0.3333, 0.3333, 0.0683], ["C", 0.5, 0.6667, 0.0683], ["C", 0.5, 0.1667, 0.0683], ["C", 0.6667, 0.5, 0.0683], ["C", 0.8333, 0.8333, 0.0683], ["C", 0.6667, 1.0, 0.0683], ["C", 0.8333, 0.3333, 0.0683], ["C", 0.0, 0.6667, 0.0683], ["C", 0.0, 0.1667, 0.0683], ["Si", 0.1667, 0.5, 0.1094], ["Si", 0.3333, 0.8333, 0.1094], ["Si", 0.1667, 1.0, 0.1094], ["Si", 0.3333, 0.3333, 0.1094], ["Si", 0.5, 0.6667, 0.1094], ["Si", 0.5, 0.1667, 0.1094], ["Si", 0.6667, 0.5, 0.1094], ["Si", 0.8333, 0.8333, 0.1094], ["Si", 0.6667, 1.0, 0.1094], ["Si", 0.8333, 0.3333, 0.1094], ["Si", 0.0, 0.6667, 0.1094], ["Si", 0.0, 0.1667, 0.1094], ["C", 0.1667, 0.6667, 0.1231], ["C", 0.3333, 0.0, 0.1231], ["C", 0.1667, 0.1667, 0.1231], ["C", 0.3333, 0.5, 0.1231], ["C", 0.5, 0.8333, 0.1231], ["C", 0.5, 0.3333, 0.1231], ["C", 0.6667, 0.6667, 0.1231], ["C", 0.8333, 0.0, 0.1231], ["C", 0.6667, 0.1667, 0.1231], ["C", 0.8333, 0.5, 0.1231], ["C", 0.0, 0.8333, 0.1231], ["C", 0.0, 0.3333, 0.1231], ["Si", 0.1667, 0.6667, 0.1641], ["Si", 0.3333, 0.0, 0.1641], ["Si", 0.1667, 0.1667, 0.1641], ["Si", 0.3333, 0.5, 0.1641], ["Si", 0.5, 0.8333, 0.1641], ["Si", 0.5, 0.3333, 0.1641], ["Si", 0.6667, 0.6667, 0.1641], ["Si", 0.8333, 0.0, 0.1641], ["Si", 0.6667, 0.1667, 0.1641], ["Si", 0.8333, 0.5, 0.1641], ["Si", 0.0, 0.8333, 0.1641], ["Si", 0.0, 0.3333, 0.1641], ["C", 1.0, 0.5, 0.1777], ["C", 0.1667, 0.8333, 0.1777], ["C", 0.0, 0.0, 0.1777], ["C", 0.1667, 0.3333, 0.1777], ["C", 0.3333, 0.6667, 0.1777], ["C", 0.3333, 0.1667, 0.1777], ["C", 0.5, 0.5, 0.1777], ["C", 0.6667, 0.8333, 0.1777], ["C", 0.5, 1.0, 0.1777], ["C", 0.6667, 0.3333, 0.1777], ["C", 0.8333, 0.6667, 0.1777], ["C", 0.8333, 0.1667, 0.1777], ["Si", 1.0, 0.5, 0.2188], ["Si", 0.1667, 0.8333, 0.2188], ["Si", 0.0, 0.0, 0.2188], ["Si", 0.1667, 0.3333, 0.2188], ["Si", 0.3333, 0.6667, 0.2188], ["Si", 0.3333, 0.1667, 0.2188], ["Si", 0.5, 0.5, 0.2188], ["Si", 0.6667, 0.8333, 0.2188], ["Si", 0.5, 1.0, 0.2188], ["Si", 0.6667, 0.3333, 0.2188], ["Si", 0.8333, 0.6667, 0.2188], ["Si", 0.8333, 0.1667, 0.2188], ["C", 0.1667, 0.6667, 0.2325], ["C", 0.3333, 0.0, 0.2325], ["C", 0.1667, 0.1667, 0.2325], ["C", 0.3333, 0.5, 0.2325], ["C", 0.5, 0.8333, 0.2325], ["C", 0.5, 0.3333, 0.2325], ["C", 0.6667, 0.6667, 0.2325], ["C", 0.8333, 0.0, 0.2325], ["C", 0.6667, 0.1667, 0.2325], ["C", 0.8333, 0.5, 0.2325], ["C", 0.0, 0.8333, 0.2325], ["C", 0.0, 0.3333, 0.2325], ["H", 0.1667, 0.6667, 0.2557], ["H", 0.3333, 0.0, 0.2557], ["H", 0.1667, 0.1667, 0.2557], ["H", 0.3333, 0.5, 0.2557], ["H", 0.5, 0.8333, 0.2557], ["H", 0.5, 0.3333, 0.2557], ["H", 0.6667, 0.6667, 0.2557], ["H", 0.8333, 0.0, 0.2557], ["H", 0.6667, 0.1667, 0.2557], ["H", 0.8333, 0.5, 0.2557], ["H", 0.0, 0.8333, 0.2557], ["H", 0.0, 0.3333, 0.2557], ["N", 0.1486, 0.3227, 0.6335], ["O", 0.5276, 0.5875, 0.9101], ["Nb", 0.7519, 0.9109, 0.7432], ["Nb", 0.5077, 0.1823, 0.7179], ["O", 0.6236, 0.2855, 0.7492], ["Nb", 0.9045, 0.6157, 0.83], ["O", 0.1389, 0.3159, 0.9644], ["O", 0.584, 0.4831, 0.7952], ["N", 0.3436, 0.7415, 0.8575], ["O", 0.9534, 0.8361, 0.684], ["O", 0.1083, 0.2015, 0.9069], ["O", 0.084, 0.75, 0.7311], ["O", 0.4213, 0.6284, 0.7949], ["N", 0.8255, 0.1722, 0.6358], ["Sn", 0.6434, 0.0062, 0.6584], ["O", 0.0299, 0.5163, 0.9632], ["O", 0.6664, 0.8415, 0.6308], ["N", 0.5391, 0.8979, 0.7356], ["O", 0.2758, 0.6911, 0.7489], ["O", 0.2952, 0.4084, 0.8638], ["Sn", 0.9949, 0.2928, 0.7233], ["Nb", 0.1804, 0.6484, 0.9354], ["O", 0.3271, 0.4964, 0.6826], ["Nb", 0.142, 0.1214, 0.7297], ["Nb", 0.6529, 0.6739, 0.9405], ["O", 0.0658, 0.7262, 0.8537], ["N", 0.4787, 0.9881, 0.7343], ["O", 0.239, 0.5624, 0.9085], ["Nb", 0.2574, 0.8173, 0.8349], ["N", 0.667, 0.8444, 0.7808], ["Nb", 0.6312, 0.2758, 0.8704], ["N", 0.9901, 0.0063, 0.9599], ["O", 0.1898, 0.687, 0.683], ["O", 0.5734, 0.8466, 0.8934], ["O", 0.8281, 0.6919, 0.63], ["Nb", 0.3292, 0.8119, 0.7124], ["Nb", 0.0255, 0.6121, 0.7642], ["O", 0.7346, 0.7432, 0.7265], ["O", 0.6527, 0.8179, 0.9638], ["O", 0.9693, 0.9686, 0.7448], ["Sn", 0.814, 0.3677, 0.6633], ["O", 0.8257, 0.7242, 0.8165], ["Nb", 0.3342, 0.0197, 0.9377], ["Nb", 0.6123, 0.6688, 0.8089], ["O", 0.827, 0.1162, 0.7377], ["N", 0.1767, 0.9915, 0.9134], ["Nb", 0.8108, 0.8128, 0.6584], ["O", 0.1059, 0.713, 0.8003], ["Nb", 0.8831, 0.6806, 0.7148], ["O", 0.0042, 0.4433, 0.7496], ["O", 0.5967, 0.2493, 0.821], ["O", 0.8207, 0.7919, 0.9136], ["Nb", 0.0152, 0.8341, 0.9319], ["Nb", 0.4648, 0.9388, 0.8837], ["Nb", 0.6969, 0.1954, 0.9347], ["O", 0.1498, 0.2815, 0.7472], ["Sn", 0.1723, 0.5232, 0.6589], ["N", 0.9891, 0.3496, 0.6813], ["Nb", 0.3213, 0.9639, 0.6523], ["O", 0.8166, 0.125, 0.9173], ["O", 0.8299, 0.6832, 0.9629], ["O", 0.4575, 0.8674, 0.679], ["O", 0.3175, 0.1254, 0.6326], ["O", 0.7966, 0.9738, 0.678], ["O", 0.1637, 0.828, 0.63], ["N", 0.8663, 0.4715, 0.799], ["N", 0.092, 0.1633, 0.6932], ["O", 0.3434, 0.9852, 0.8566], ["O", 0.3286, 0.842, 0.9162], ["Nb", 0.2492, 0.2253, 0.877], ["O", 0.7666, 0.4718, 0.8548], ["O", 0.6828, 0.321, 0.9636], ["O", 0.4595, 0.2765, 0.8761], ["O", 0.3113, 0.9892, 0.6931], ["O", 0.3252, 0.6761, 0.9644], ["O", 0.515, 0.0257, 0.964], ["O", 0.484, 0.3249, 0.6914], ["O", 0.9962, 0.4997, 0.6324], ["O", 0.7542, 0.3382, 0.9041], ["O", 0.3312, 0.1441, 0.7364], ["O", 0.3409, 0.1607, 0.9644], ["O", 0.1521, 0.1135, 0.849], ["Nb", 0.4485, 0.7947, 0.7743], ["Sn", 0.7678, 0.8848, 0.8728], ["N", 0.5903, 0.6912, 0.8482], ["O", 0.6434, 0.1806, 0.6858], ["O", 0.0287, 0.6787, 0.9166], ["N", 0.4891, 0.0008, 0.631], ["Nb", 0.9956, 0.165, 0.9406], ["Nb", 0.477, 0.473, 0.6707], ["Nb", 0.6663, 0.3646, 0.7897], ["O", 0.8385, 0.1821, 0.9667], ["O", 0.6406, 0.654, 0.6759], ["O", 0.978, 0.9985, 0.6322], ["N", 0.8246, 0.5238, 0.6919], ["Nb", 0.0074, 0.1749, 0.6567], ["O", 0.3981, 0.8899, 0.8009], ["O", 0.3222, 0.6535, 0.6305], ["O", 0.6727, 0.3482, 0.6324], ["Sn", 0.41, 0.6114, 0.8781], ["O", 0.4791, 0.4748, 0.6304], ["O", 0.532, 0.5145, 0.9651], ["N", 0.5133, 0.1068, 0.9116], ["N", 0.1711, 0.8441, 0.9614], ["O", 0.6327, 0.1002, 0.8633], ["O", 0.845, 0.5966, 0.754]]}, "definitions": "The barrier for holes is the channel's valence edge less the insulator's, and that for electrons is the insulator's conduction edge less the channel's. By our own rule, the glass's valence edge passes over one filled level for every 20 anions, which in oxides usually puts it 0.2 to 0.7 eV under the highest, and with nitrogen can put it further. Its conduction edge passes over up to as many empty levels that are spread over fewer than ten atoms.", "run_times": ["r²SCAN and HSE06 on the channel's crystal (8 atoms): 8 s on 16 vCPUs (Intel Xeon).", "melt, quench and vibrations of the glass with PET-MAD, 6 runs (102 atoms): 1,849 to 1,999 s each on 4 vCPUs (AMD EPYC).", "r²SCAN relaxation of the glass in the DFT code, 6 runs (102 atoms): 326 to 977 s each on 16 vCPUs (Intel Xeon).", "levels of the glass in the DFT code, once with HSE06 and twice with dielectric-dependent PBE0, 6 runs (102 atoms): 432 to 887 s each on 16 vCPUs (Intel Xeon).", "melt and quench of the insulator on the channel with PET-MAD, 10 runs (274 atoms): 1,316 to 1,963 s each on 16 vCPUs (AMD EPYC).", "r²SCAN relaxation of the stack in the DFT code, 10 runs (370 atoms): 217 to 728 s each on 16 vCPUs (Intel Xeon)."]}